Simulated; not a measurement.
{"formula": "Ti2O3F", "space_group": "Pnnm", "property": "Bader charges", "method": {"name": "r²SCAN+U (U = 1.4 eV on Ti), with Bader's analysis of the density", "program": "our DFT code", "known_error": "In our tests on over 100 crystals, our DFT code's and VASP's mean charges of an element differed by 0.01 e in the median, and by about 0.3 e at most, in perchlorates, where our DFT code's match a calculation with all the electrons."}, "notes": ["Sites are numbered by element in the order of the structure's list, and are given only where an element's atoms differ by 0.05 e or more.", "A Bader charge is not an oxidation state: in a salt it's usually smaller, and in an alloy it also counts how the atoms share the space.", "Our own script averages the atoms' charges, and gives any maximum of the density on a bond between two like atoms of a non-metal or metalloid to those atoms.", "The remaining notes are on the crystal's structure and ground state.", "r²SCAN+U can choose the wrong magnetic order, or give one to a crystal that really has none."], "caution": "The crystal's structure or ground state is in some doubt; see the notes after the results.", "structure": {"cell": {"a": 4.742, "b": 9.047, "c": 2.959}, "sites": [["Ti", "4g", 0.3378, 0.3688, 0], ["O", "2a", 0, 0, 0], ["O", "4g", 0.3516, 0.7604, 0], ["F", "2c", 0, 0.5, 0]], "relaxed_in": "r²SCAN+U (U = 1.4 eV on Ti)", "starting_structure": "a calculated one from the Alexandria database"}, "values": {"mean_charges_e": {"Ti": 2.26, "O": -1.26, "F": -0.76}, "charges_of_unlike_sites_e": {"O1": -1.32, "O2": -1.22}, "mean_basin_volumes_Å3": {"Ti": 7.2, "O": 12.3, "F": 12.1}}, "ground_state": {"method": "r²SCAN+U", "program": "our DFT code", "energy_above_hull_meV_per_atom": 22, "magnetic_order": "antiferromagnetic"}, "notes_on_the_results": {"notes": ["The remaining notes are on the crystal's structure and ground state.", "Where a spin is spread over several atoms, as here, the gap in r²SCAN+U was mostly from a tenth to nearly all of HSE06's in our tests."]}, "run_times": {"this_property": ["Our DFT code, r²SCAN+U single point with Bader charges (24 atoms, 150 k-points, spin-polarised): 36 s on 16 vCPUs (AMD EPYC)."]}}